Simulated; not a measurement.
{"formula": "La2IrPtIn4", "space_group": "Amm2", "property": "relaxed structure and formation energy", "method": {"name": "r²SCAN", "program": "dft", "known_error": "On alloys and other crystals with few anions or none in our tests, it missed measured formation enthalpies by 0.05 eV per atom and volumes by 1.5% on average. Its competing phases and elements may have used any of our builds. Put on one zero, their energies agreed within 0.13 meV per atom in nine of ten, but about one magnetic run in fifty ended in another state."}, "notes": ["A learned potential took the relaxation's first steps, and DFT finished it. No distortion of lower symmetry was looked for, except any that an order of spins or orbitals brings, so the crystal may be unstable against one.", "The values with spin–orbit coupling rest on a further run, with no atom moved. All the others leave it out.", "The hull is built from a list of measured and predicted phases of these elements, in the same method. Most of those were relaxed by a learned potential and then loosely by DFT, which in a few left the potential's cell as it was.", "In our tests the cohesive energies of 22 transition metals missed by 0.4 eV per atom on average, and a compound carries its elements' errors in proportion.", "The states at the Fermi level are averaged over about 0.1 eV.", "A label such as La1 counts that element's sites, in the structure's order.", "The formation energy is relative to double hcp La, fcc Ir, fcc Pt and tetragonal In.", "Our list of phases has no other structure of this formula, so none was compared."], "values": {"formation_energy_eV_per_atom": -0.794, "energy_above_hull_meV_per_atom": 10, "cohesive_energy_eV_per_atom": 4.58, "band_gap_eV": 0.0, "states_at_fermi_level_per_eV_per_atom": 0.6, "unenhanced_sommerfeld_coefficient_mJ_per_K2_per_mol_of_atoms": 1.42, "density_g_per_cm3": 9.89, "volume_Å3_per_atom": 23.59, "magnetic_order": "none", "formation_energy_with_spin_orbit_eV_per_atom": -0.788, "band_gap_with_spin_orbit_eV": 0.0, "states_at_fermi_level_with_spin_orbit_per_eV_per_atom": 0.6, "dimensions_of_bonding": 3, "is_polar": true, "nearest_neighbours_Å": {"Pt–In": 2.8, "Ir–In": 2.81, "La–Ir": 2.93, "La–Pt": 3.01}, "neighbours": {"La1": "3 Ir (1 at 2.93 and 2 at 3.27 Å) and 10 In (4 at 3.38, 2 at 3.40 and 4 at 3.56 Å)", "La2": "3 Pt (1 at 3.01 and 2 at 3.21 Å) and 10 In (6 at 3.39 and 4 at 3.58 Å)", "Ir": "6 In (2 at 2.81 and 4 at 2.83 Å) and 3 La (1 at 2.93 and 2 at 3.27 Å)", "Pt": "6 In (2 at 2.80 and 4 at 2.86 Å) and 3 La (1 at 3.01 and 2 at 3.21 Å)", "In1": "1 Pt at 2.80 Å, 2 Ir at 2.83 Å, 4 In (1 at 3.10, 1 at 3.19 and 2 at 3.26 Å) and 5 La (2 at 3.39, 1 at 3.40 and 2 at 3.56 Å)", "In2": "1 Ir at 2.81 Å, 2 Pt at 2.86 Å, 4 In (1 at 3.15, 1 at 3.19 and 2 at 3.26 Å) and 5 La (2 at 3.38, 1 at 3.39 and 2 at 3.58 Å)"}, "lowest_mixture_of_other_formulas": [{"formula": "LaIrIn4", "space_group": "Cmcm", "share_of_atoms": 0.375, "formation_energy_eV_per_atom": -0.574, "structure_is_from": "Alexandria"}, {"formula": "LaPtIn", "space_group": "P-62m", "share_of_atoms": 0.375, "formation_energy_eV_per_atom": -1.104, "structure_is_from": "the Materials Project"}, {"formula": "LaIrIn2", "space_group": "Cmcm", "share_of_atoms": 0.25, "formation_energy_eV_per_atom": -0.701, "structure_is_from": "the Materials Project"}], "energy_above_that_mixture_meV_per_atom": 10}, "structure": {"cell": {"a": 7.877, "b": 4.534, "c": 10.57}, "sites": [["La", "2a", 0, 0, 0], ["La", "2b", 0.5, 0, 0.1378], ["Ir", "2a", 0, 0, 0.2776], ["Pt", "2b", 0.5, 0, 0.8526], ["In", "4c", 0.1965, 0, 0.7138], ["In", "4c", 0.3, 0, 0.4222]], "relaxed_in": "r²SCAN", "before_relaxation": {"source": "a calculated one from the Open Quantum Materials Database", "space_group": "Amm2", "cell": {"a": 8.027, "b": 4.528, "c": 10.476}, "sites": [["La", "2a", 0, 0, 0], ["La", "2b", 0.5, 0, 0.1377], ["Ir", "2a", 0, 0, 0.2809], ["Pt", "2b", 0.5, 0, 0.8496], ["In", "4c", 0.1962, 0, 0.7122], ["In", "4c", 0.2991, 0, 0.4239]]}}, "notes_on_the_results": {"notes": ["The relaxed crystal is itself among the listed phases, one from OQMD.", "No lower state came from starting with parallel or opposed spins."]}, "run_times": {"relaxation_and_ground_state": ["The learned potential PET-MAD, first guess at the structure, which DFT may not use (8 atoms): 12 s on 4 vCPUs (AMD EPYC).", "r²SCAN single point, 7 runs (8 atoms): from 14 s (192 k-points, light settings) to 36 s (540 k-points) on 4 vCPUs (AMD EPYC), summing to 3.3 min.", "r²SCAN single point, 4 runs (16 atoms, 96 k-points, spin-polarised, light settings): 20 to 24 s each on 16 vCPUs (AMD EPYC), summing to 89 s.", "r²SCAN relaxation, 2 runs (8 atoms): 16 s (240 k-points, 6 steps) and 24 s (540 k-points, 5 steps) on 16 vCPUs (AMD EPYC).", "r²SCAN single point with band energies (8 atoms, 240 k-points, bands at 244 k-points): 18 s on 16 vCPUs (AMD EPYC).", "r²SCAN single point with density of states (8 atoms, 108 k-points, 864-point k-mesh for the density of states): 41 s on 4 vCPUs (AMD EPYC).", "r²SCAN+SOC single point with density of states (8 atoms, 108 k-points, 864-point k-mesh for the density of states): 36 s on 16 vCPUs (AMD EPYC).", "Together these used 65 vCPU-minutes."]}}